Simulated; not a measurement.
{"molecule": "AlH3(NEtMe2)", "what": "The cross section and rate for the ionisation of (ethyldimethylamine)trihydridoaluminium (DMEAA) by electrons, with its polarisability, in the gas", "formula": "C4H14AlN", "ligands": {"NEtMe2": "ethyldimethylamine"}, "about": "Each species is calculated as one molecule in vacuum, in its lowest form found. Molecules are chosen to fill series, and some have never been made.", "series": ["The ions of AlH3L (L neutral), in the gas", "The ions of AlHₙ(NEtMe2), in the gas"], "method": {"structure": "The lowest form found of the neutral, a singlet, from starts that the learned potential OrbMol-v2 proposed. It was relaxed in ωB97X-D3(BJ), in PySCF.", "cross_section": "The binary-encounter-Bethe (BEB) model of Kim and Rudd (Phys. Rev. A 50, 3954), a formula with no fitted constant, on the binding and kinetic energies of Hartree–Fock orbitals from PySCF 2.15.1. Those are in def2-TZVP. The level with the largest share (98%) of the orbital that ωB97X-D3(BJ)'s ion lacks is moved to ωB97M-V's vertical ionisation energy, as is any that lies above that, and the others keep Hartree–Fock's energies, which are often too deep. The rates depend strongly on those levels, so they're rougher than the peak. It's the total over all the ions that a collision gives, but leaves out excitation followed by autoionisation. Orbitals of like energies are listed together. Atoms beyond Ne have that basis uncontracted, and SBKJC core potentials, after Huo and Kim (Chem. Phys. Lett. 319, 576). Ionisation from those cores is left out.", "on_G₀W₀'s_levels": "The same sum, on ωB97X-D3(BJ)'s orbitals in that basis, with their binding energies from PySCF's G₀W₀ (density-fitted, by analytic continuation), and with no level moved. Each estimates a band of the photoelectron spectrum, without spin–orbit coupling, though beyond about 20 eV a real band often breaks up into satellites. Levels that DFT puts deeper than 40 eV only keep DFT's energies, and are marked so. A level's make-up is Löwdin's, in the free atoms' orbitals.", "dipole_and_polarisability": "ωB97M-V without its VV10 term, in PySCF, with all electrons in x2c-TZVPPall and diffuse functions. The polarisability is the electronic part alone, from the dipole in small static fields."}, "checks_against_measurements": ["On 13 measured peak cross sections of main-group molecules (etchants, CO2 and halides of Si, Ga, Ge and Sn), BEB on Hartree–Fock's levels is off by a mean of 1.54 Å² (20.6%), and it misses the limits that were set beforehand (20% in values, 50% in their differences, and 85% of those with the right sign). Its mean signed error is -9.8%, and its largest is 3.71 Å². Its differences between related molecules are 38% off, and 10 of the 11 that are clearly not zero have the right sign. On those 13, BEB on G₀W₀'s levels is off by 22.7%, and misses the limits too. On 7 more (alcohols, oxides of nitrogen and C2H2), which are too few to judge, the two are off by 12.5% and 20.6%, or 16.1% and 19.5% with a rough value for SiMe4.", "The rates, and the cross sections away from the peak, aren't checked.", "On 240 measured photoelectron bands up to 20 eV, of 50 small closed-shell molecules with no metal (matched in order), G₀W₀ is off by a mean of 0.24 eV (1.6%) and at most 1.0 eV, which passes the limit of 3% that was set beforehand. On 58 measured first bands of closed shells, many with heavy atoms, G₀W₀ is off by a mean of 0.15 eV (1.3%) and at most 0.5 eV, which passes the limit of 3% that was set beforehand. Radicals' aren't checked.", "On 16 measured polarisabilities (of hydrides, halides, three metallocenes and OsO4), ωB97M-V is off by a mean of 0.31 Å³ (3.6%), which passes the limit of 6% that was set beforehand, as do its trends. It had no case like this one, so this counts as unchecked."], "vertical_ionisation_energy_eV": {"ωB97M-V": 9.67, "PBE0-D3(BJ)": 9.4, "r²SCAN-D4": 9.27, "B2GP-PLYP-D3(BJ)": 9.59, "CCSD(T)": 9.75}, "Hartree–Fock_orbitals_[binding_eV,kinetic_eV,electrons]": [[10.4, 13.2, 4, "moved to the ionisation energy"], [11.9, 32.9, 2], [13.9, 31.3, 2], [14.2, 18.9, 2], [14.2, 37.4, 2], [14.5, 30.3, 2], [15.0, 31.0, 2], [15.5, 29.2, 2], [16.0, 28.0, 2], [16.8, 27.0, 2], [17.8, 32.5, 2], [18.5, 29.7, 2], [19.3, 26.3, 2], [22.6, 36.1, 2], [24.8, 37.5, 2], [26.9, 36.7, 2], [28.4, 36.6, 2], [34.9, 46.0, 2], [306.7, 435.9, 8], [425.2, 601.9, 2]], "BEB_cross_section_Å²": {"10 eV": 0.145, "12 eV": 1.05, "15 eV": 2.67, "20 eV": 6.4, "30 eV": 11.9, "50 eV": 16.2, "70 eV": 16.9, "100 eV": 16.3, "200 eV": 12.7, "500 eV": 7.33, "1000 eV": 4.41}, "its_peak": {"eV": 70, "Å²": 16.9}, "BEB_rate_coefficient_for_Maxwellian_electrons_m³_per_s": {"kT = 2 eV": {"value": 5.1e-16, "with_the_methods'_highest_and_lowest_ionisation_energies": [4.9e-16, 6.5e-16]}, "kT = 3 eV": {"value": 3.9e-15, "with_the_methods'_highest_and_lowest_ionisation_energies": [3.7e-15, 4.5e-15]}, "kT = 5 eV": {"value": 2.4e-14, "with_the_methods'_highest_and_lowest_ionisation_energies": [2.3e-14, 2.6e-14]}, "kT = 10 eV": {"value": 1.2e-13, "with_the_methods'_highest_and_lowest_ionisation_energies": [1.2e-13, 1.3e-13]}}, "on_G₀W₀'s_levels": {"G₀W₀_levels_[binding_eV,kinetic_eV,electrons,make-up]": [[10.0, 13.5, 4, "67% H 1s, 30% Al 3p"], [11.1, 35.0, 2, "42% N 2p, 34% H 1s"], [13.2, 31.5, 2, "52% C 2p, 42% H 1s"], [13.3, 37.2, 2, "61% C 2p, 22% H 1s"], [13.4, 22.5, 2, "41% H 1s, 24% Al 3s"], [13.7, 27.2, 2, "43% C 2p, 40% H 1s"], [14.1, 31.5, 2, "57% C 2p, 37% H 1s"], [14.7, 29.9, 2, "58% C 2p, 34% H 1s"], [15.1, 28.8, 2, "62% C 2p, 32% H 1s"], [15.7, 27.3, 2, "62% C 2p, 30% H 1s"], [16.6, 33.6, 2, "50% C 2p, 22% N 2p"], [17.2, 30.5, 2, "52% C 2p, 21% H 1s"], [17.7, 26.2, 2, "45% C 2p, 24% N 2p"], [20.4, 36.8, 2, "32% H 1s, 26% C 2p"], [22.2, 38.6, 2, "38% C 2s, 32% H 1s"], [24.0, 37.7, 2, "46% C 2s, 29% H 1s"], [25.0, 37.6, 2, "55% C 2s, 25% H 1s"], [29.9, 46.7, 2, "43% N 2s, 25% C 2s"], [280.7, 435.5, 8, "99% C 1s", "DFT's"], [394.0, 601.4, 2, "100% N 1s", "DFT's"]], "BEB_cross_section_Å²": {"10 eV": 0.00605, "12 eV": 0.904, "15 eV": 2.8, "20 eV": 7.04, "30 eV": 13.1, "50 eV": 17.6, "70 eV": 18.3, "100 eV": 17.5, "200 eV": 13.6, "500 eV": 7.83, "1000 eV": 4.71}, "its_peak": {"eV": 69, "Å²": 18.3}, "BEB_rate_coefficient_for_Maxwellian_electrons_m³_per_s": {"kT = 2 eV": 4.7e-16, "kT = 3 eV": 3.9e-15, "kT = 5 eV": 2.5e-14, "kT = 10 eV": 1.3e-13}, "agreement": "Its first level, at 9.97 eV, is 3% above ωB97M-V's vertical ionisation energy. Its peak is 8% above that on Hartree–Fock's levels, and its rate at kT = 3 eV is 1% above theirs."}, "in_ωB97M-V": {"dipole_moment_D": 5.3, "mean_polarisability_Å³": 13.6}, "atoms_in_ωB97X-D3(BJ)_Å": "Al 0.000 0.000 0.000; H -0.693 -0.589 -1.324; H -0.238 1.557 0.319; H 0.051 -1.002 1.251; C 2.877 0.435 1.687; C 2.799 0.910 0.244; N 1.947 0.072 -0.644; C 2.458 -1.308 -0.753; C 1.921 0.696 -1.984; H 3.460 1.165 2.268; H 3.377 -0.540 1.782; H 1.878 0.357 2.138; H 2.369 1.922 0.213; H 3.811 0.962 -0.201; H 2.419 -1.799 0.226; H 1.813 -1.868 -1.444; H 3.494 -1.313 -1.134; H 1.304 0.087 -2.656; H 2.944 0.783 -2.389; H 1.472 1.696 -1.906", "run_times": ["ωB97X-D3(BJ) relaxations of a neutral species, with its vibrations, and its single points in four functionals and with spin–orbit coupling, and its ions at that structure, its Hartree–Fock orbitals and its dipole in small fields, in PySCF (20 atoms): 641 s on 8 vCPUs (AMD EPYC).", "ωB97X-D3(BJ) single points of a neutral and its cation, with the neutral's Hartree–Fock orbitals and G0W0 levels, in PySCF (20 atoms): 117 s on 4 vCPUs (Intel Xeon)."]}